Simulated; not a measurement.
{"formula": "MgF2", "space_group": "I4_1/amd", "property": "Bader charges", "method": {"name": "r²SCAN, with Bader's analysis of the density", "program": "our DFT code", "known_error": "In our tests on over 100 crystals, our DFT code's and VASP's mean charges of an element differed by 0.01 e in the median, and by about 0.3 e at most, in perchlorates, where our DFT code's match a calculation with all the electrons."}, "notes": ["A Bader charge is not an oxidation state: in a salt it's usually smaller, and in an alloy it also counts how the atoms share the space.", "Our own script averages the atoms' charges, and gives any maximum of the density on a bond between two like atoms of a non-metal or metalloid to those atoms.", "The remaining notes are on the crystal's structure and ground state.", "The gap of a halide in r²SCAN is typically 25 to 35% too narrow, by our tests."], "structure": {"origin_choice": 2, "cell": {"a": 3.879, "c": 9.546}, "sites": [["Mg", "4a", 0, 0.75, 0.125], ["F", "8e", 0, 0.25, 0.0861]], "relaxed_in": "r²SCAN", "starting_structure": "a calculated one from the Alexandria database"}, "values": {"mean_charges_e": {"Mg": 1.8, "F": -0.9}, "mean_basin_volumes_Å3": {"Mg": 4.5, "F": 15.7}}, "ground_state": {"method": "r²SCAN", "program": "our DFT code", "energy_above_hull_meV_per_atom": 41, "magnetic_order": "none"}, "notes_on_the_results": {"notes": ["The remaining notes are on the crystal's structure and ground state.", "The crystal lies 41 meV per atom above another structure of this formula, one from the Materials Project in space group P4_2/mnm."]}, "run_times": {"this_property": ["Our DFT code, r²SCAN single point with Bader charges (6 atoms, 512 k-points): 4 s on 4 vCPUs (AMD EPYC)."]}}